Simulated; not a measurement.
{"formula": "Ba2NiRh3Sn4", "space_group": "P-4m2", "property": "Bader charges", "method": {"name": "r²SCAN, with Bader's analysis of the density", "program": "our DFT code", "known_error": "In our tests on over 100 crystals, our DFT code's and VASP's mean charges of an element differed by 0.01 e in the median, and by about 0.3 e at most, in perchlorates, where our DFT code's match a calculation with all the electrons."}, "notes": ["Sites are numbered by element in the order of the structure's list, and are given only where an element's atoms differ by 0.05 e or more.", "A Bader charge is not an oxidation state: in a salt it's usually smaller, and in an alloy it also counts how the atoms share the space.", "Our own script averages the atoms' charges, and gives any maximum of the density on a bond between two like atoms of a non-metal or metalloid to those atoms.", "Electrons between the atoms, as in an electride, count as an atom's unless the density has a maximum there.", "The values leave out spin–orbit coupling."], "values": {"mean_charges_e": {"Ba": 1.26, "Ni": -0.37, "Rh": -0.95, "Sn": 0.17}, "charges_of_unlike_sites_e": {"Rh1": -0.83, "Rh2": -1.0, "Sn1": 0.27, "Sn2": 0.27, "Sn3": 0.07}, "mean_basin_volumes_Å3": {"Ba": 25.3, "Ni": 17.6, "Rh": 23.9, "Sn": 23.1}}, "structure": {"cell": {"a": 4.671, "c": 10.636}, "sites": [["Ba", "2g", 0, 0.5, 0.2414], ["Ni", "1a", 0, 0, 0], ["Rh", "1b", 0.5, 0.5, 0], ["Rh", "2g", 0, 0.5, 0.6276], ["Sn", "1c", 0.5, 0.5, 0.5], ["Sn", "1d", 0, 0, 0.5], ["Sn", "2g", 0, 0.5, 0.886]], "relaxed_in": "r²SCAN", "starting_structure": "a calculated one from the Alexandria database"}, "ground_state": {"method": "r²SCAN", "program": "our DFT code", "energy_above_hull_meV_per_atom": 59, "magnetic_order": "none"}, "run_times": {"this_property": ["Our DFT code, r²SCAN single point with Bader charges (10 atoms, 384 k-points): 54 s on 4 vCPUs (AMD EPYC)."]}}